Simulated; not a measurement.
{"formula": "NaRhZrO4", "space_group": "Imma", "property": "point defect", "of": {"defect": "F on O's site", "site": ["O", "8i", 0.2067, 0.25, 0.0043]}, "method": {"name": "r²SCAN supercell at one k-point, searched from several starting structures in PBEsol, corrected for its size, and set against HSE06's band edges", "program": "VASP 6.6.1, with our DFT code for the band edges and the permittivity, and pydefect 0.10.1 for the correction"}, "notes": ["Only the nearest neighbours are listed, so longer bonds may be left out. In such a compound of Rh, HSE06's gap may be too wide as well as too narrow, and the levels' depths err with it. The edges' error also passes into the formation energies of charged states, and of those with a shallow or localised carrier.", "The remaining notes are on the crystal's structure and ground state.", "In our tests on compounds of Rh, Ir, Pd, Pt or Au with oxygen or a halogen, the gap in r²SCAN was typically 30 to 50% narrower than HSE06's, which may itself be too wide."], "caution": "Some of these results are doubtful; see the notes after them.", "values": {"host_band_gap_eV": 3.08, "stable_charges": [1], "further_charges_may_be_stable": true, "transition_levels": [], "formation_energy_with_fermi_level_at_valence_band_top_eV": {"+1": -0.03}, "formation_energy_with_fermi_level_in_mid_gap_eV": 1.51, "growth_for_these_energies": {"favours_the_defect": "most", "chemical_potentials_from_elements_at_0_K_eV": {"F": -3.55, "O": -1.53}, "in_equilibrium_with": ["the phases into which the crystal would decompose, in its place", "elemental Rh", "solid NaRhO₂ from the Materials Project", "solid NaF from the Materials Project", "solid NaRh₂O₄ from the Materials Project"]}}, "structure": {"cell": {"a": 6.469, "b": 6.528, "c": 8.451}, "sites": [["Na", "4e", 0, 0.25, 0.6178], ["Rh", "4c", 0.25, 0.25, 0.25], ["Zr", "4a", 0, 0, 0], ["O", "8h", 0, 0.0485, 0.2469], ["O", "8i", 0.2067, 0.25, 0.0043]], "relaxed_in": "r²SCAN", "starting_structure": "a calculated one from the Alexandria database"}, "ground_state": {"method": "r²SCAN", "program": "our DFT code", "energy_above_hull_meV_per_atom": 107, "magnetic_order": "none"}, "notes_on_the_results": {"notes": ["Charges from +1 to −1 were calculated, in a supercell of 84 atoms whose images lie 10.7 Å apart. There, at one mean-value k-point, away from Γ, VASP relaxed 13 defect structures with PBEsol, and then, with r²SCAN, the best at each charge that the defect held. A relaxation stops, often at its first step in the second functional, once it is predicted to gain under 4 meV more in the first or 8 meV in the second, and that gain is counted. One that runs out of steps may have up to 50 meV left. The size correction (after Kumagai and Oba) uses a static permittivity of 17 to 20 by axis. Of two sites it is on the one that is lowest at a charge of +1, by 0.09 eV in PBEsol. Its other charges were started only there, and on another site its levels may differ.", "Aligned by the mean electrostatic potential, HSE06's valence-band top lies 1.02 eV below r²SCAN's, and its conduction-band bottom 0.56 eV above r²SCAN's, whose gap is 1.50 eV with the supercell's settings. Unless it is said below, a deep level stays put while those edges move, so its depth changes by that edge's shift.", "At a charge of +1, it has 1 Na at 2.14 Å, 1 Rh at 2.17 Å and 2 Zr at 2.33 Å, where O had 1 Rh at 2.09 Å, 2 Zr at 2.11 Å and 1 Na at 2.16 Å. At a charge of −1, it has 1 Na at 2.10 Å and 2 Zr at 2.22 Å, where O had 1 Rh at 2.09 Å, 2 Zr at 2.11 Å and 1 Na at 2.16 Å (of which 1 Rh is now 3.02 Å away), and lies 0.8 Å off the site, and one O atom has moved 1.0 Å away from the defect's site.", "These energies put the crystal 107 meV per atom above its competing phases of other formulas, so it is taken as level with them, which narrows the chemical potentials' range or fixes them.", "The following capture's numbers are only for information, and aren't settled, since the energy of one of its two charges isn't. At a charge of 0 the defect can capture an electron from the conduction-band bottom, which frees 1.58 eV. The atoms then move, by 2.1 amu^½ Å in mass-weighted distance, and give 0.72 eV to phonons, so the emission peaks at 0.86 eV. Of that relaxation, 0.29 eV is the correction for the cell's size, mostly for the ions' polarisation beyond it. The motion and its forces are only those within the cell. By the forces that set off that motion, the phonons' mean energy is 57 meV, and so the Huang–Rhys factor is 13. That makes the band 0.48 eV wide at half its height in the cold, and 0.53 eV at 300 K. The two states' parabolas cross 0.26 eV up, which is the classical barrier to capture without light. Any error in HSE06's gap passes into these energies. This capture is at the level (0/−1), 1.50 eV above the valence-band top and 1.58 eV below the conduction-band bottom. That isn't among the levels above, since the state at a charge of 0 misses being stable by 0.13 eV where it comes nearest. In that state, with one unpaired electron and 75% of the atoms' spin on one Rh, it has 1 Na at 2.11 Å and 2 Zr at 2.23 Å, where O had 1 Rh at 2.09 Å, 2 Zr at 2.11 Å and 1 Na at 2.16 Å (of which 1 Rh is now 2.95 Å away), and lies 0.8 Å off the site, and one O atom has moved 1.0 Å away from the defect's site.", "At a charge of −1, but for the move of the conduction-band bottom to HSE06's, electrons are bound hardly more deeply than in the perfect crystal, if at all, and may lie on the host. So that charge isn't counted. Whether a charge more negative than +1 is stable isn't known, since that turns on an energy that this method can't give.", "These numbers aren't settled, and are only for information. With the Fermi level at the valence-band top, the formation energy came out at 1.74 eV at a charge of 0 and 3.24 eV at −1. Counted from the valence-band top, the runs put the level (+1/−1) at 1.64 eV.", "F₂ and O₂ are taken as no richer than at 1000 K and 1 bar, and all else is at 0 K. With the Fermi level less than 0.03 eV above the valence-band top its energy is below zero, so it would form until it had pushed the Fermi level back. No growth is in equilibrium with so unstable a crystal. Its own atoms' chemical potentials are on average 0.11 eV higher than those that are used, and one element's may be many times that, which would shift the formation energies, but not the levels."], "on_the_method": {"known_error": "Twenty donors' levels were 0.15 eV from measured ones on average, but the seven deeper than 0.1 eV were 0.4 off and the worst 1.4; formation energies were 0.5 eV off for Schottky and Frenkel pairs, nearly all in halides, and a like calculation of neutral oxygen vacancies was 0.8 eV off."}}, "run_times": {"this_property": ["Our DFT code, r²SCAN single point (14 atoms, 4×4×4 k-mesh): 6 s on 4 vCPUs (Intel Xeon).", "Our DFT code, HSE06 single point with band energies (14 atoms, 4×4×4 k-mesh, bands at 4 k-points): 80 s on 16 vCPUs (Intel Xeon).", "Our DFT code, r²SCAN single point with band energies (14 atoms, 5×5×5 k-mesh, bands at 4 k-points): 10 s on 4 vCPUs (Intel Xeon).", "Our DFT code, r²SCAN DFPT Γ-point phonons, permittivity and Born charges with their ground state (14 atoms, 96 k-points, further k-points of its own for the field's response): 65 s on 16 vCPUs (Intel Xeon).", "pydefect, finite-size charge corrections, 14 runs: 2 to 3 s each on 4 vCPUs (AMD EPYC), summing to 38 s.", "Its runs, timed or not, include those on the perfect crystal, and any on an element, but not those behind its hull of competing phases."]}}